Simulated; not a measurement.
{"formula": "CdZn4O5", "space_group": "I-4m2", "property": "point defect", "of": {"defect": "Li on Cd's site"}, "method": {"name": "DD-RSH-CAM supercell at one k-point, with the atoms held where r²SCAN left them after a search in PBEsol, and corrected for its size", "program": "VASP 6.6.1, with our DFT code for the band gap and the permittivities, and pydefect 0.10.1 for the correction", "known_error": "Four deep acceptors' levels were 0.4 to 1.2 eV deeper than measured."}, "notes": ["Charges from +1 to −1 were calculated, in a supercell of 90 atoms whose images lie 9.8 Å apart. There, at one mean-value k-point, away from Γ, VASP relaxed nine defect structures with PBEsol, and then, with r²SCAN, the best at each charge that the defect held. A relaxation stops, often at its first step in the second functional, once it is predicted to gain under 4 meV more in the first or 8 meV in the second, and that gain is counted. One that runs out of steps may have up to 50 meV left. The size correction (after Kumagai and Oba) uses a static permittivity of 10.1 to 10.4 by axis.", "This Li has no valence electron left to give once the defect's charge is −1, so at +1 the further holes are on the host's atoms. Only the nearest neighbours are listed, so longer bonds may be left out.", "In our tests on nine oxides of Zn, Cd or main-group metals, DD-RSH-CAM's gap was always wider than the measured one, by 0.7 eV on average. So this gap may be too wide, and levels may lie nearer one edge or both than is given.", "The remaining notes are on the crystal's structure and ground state.", "The gap of an oxide of Zn, Cd, In or tetravalent Sn in r²SCAN is often half the real one."], "caution": "Some of these results are doubtful; see the notes after them.", "values": {"host_band_gap_eV": 2.91, "stable_charges": [1, 0, -1], "further_charges_may_be_stable": true, "transition_levels": [{"charges": "+1/0", "above_valence_band_eV": 0.81, "below_conduction_band_eV": 2.1}, {"charges": "0/-1", "above_valence_band_eV": 1.17, "below_conduction_band_eV": 1.74}]}, "structure": {"cell": {"a": 3.276, "c": 23.46}, "sites": [["Cd", "2a", 0, 0, 0], ["Zn", "4e", 0, 0, 0.2028], ["Zn", "4e", 0, 0, 0.3914], ["O", "2c", 0, 0.5, 0.25], ["O", "4f", 0, 0.5, 0.0615], ["O", "4f", 0, 0.5, 0.6557]], "relaxed_in": "r²SCAN", "starting_structure": "a calculated one, made by putting other elements into a structure from the Materials Project or the Crystallography Open Database and relaxing it with the learned potential PET-OMat"}, "ground_state": {"method": "r²SCAN", "program": "our DFT code", "energy_above_hull_meV_per_atom": 38, "magnetic_order": "none"}, "notes_on_the_results": {"notes": ["VASP then ran DD-RSH-CAM on three of the defect's structures and on the perfect cell, with the atoms held. Those are the states that were stable in r²SCAN or might become so, and the hybrid hasn't tested any other charge. The valence-band top is the perfect cell's highest level, moved by r²SCAN's step from its k-point to the true top, and the gap of 2.9 eV is DD-RSH-CAM's by our DFT code. DD-RSH-CAM's share of exact exchange falls from 100% at short range to 19% at long range, which is the inverse of the crystal's electronic permittivity, and is half way between at 0.4 Å.", "As the Fermi level rises through the gap, the defect's charge goes from +1 to 0, then −1. (+1/0) lies 0.81 eV above the valence-band top and 2.10 eV below the conduction-band bottom. (0/−1) lies 1.17 eV above the valence-band top and 1.74 eV below the conduction-band bottom.", "Counting from the valence-band top, the study from r²SCAN's energies, in HSE06's gap of 1.9 eV, has (0/−1) at 0.28 eV. That puts (0/−1) 1.60 eV below HSE06's conduction-band bottom. That study's energy at a charge of 0 isn't plain r²SCAN's, whose self-interaction tends to spread a carrier. The trapped hole's energy is taken from its orbital, as calculated in the same structure without that carrier.", "At a charge of −1, it has 4 O at 2.02 Å, where Cd had 4 O at 2.18 Å. At a charge of 0, with one unpaired electron and 74% of the atoms' spin on one O, it has 4 O at 1.95 to 2.19 Å, where Cd had 4 O at 2.18 Å. At a charge of +1, it has 4 O at 1.86 to 2.02 Å, where Cd had 4 O at 2.18 Å, and lies 0.3 Å off the site, and 2 O atoms have moved 0.9 Å off their sites, and two O have formed a bond of 1.55 Å.", "At a charge of +1, DD-RSH-CAM leaves a force of 1.4 eV/Å, net of any in the perfect cell, on an atom, so that state might gain up to some tenths of an eV by relaxing.", "No starting structure put a second hole into the first one's distortion, so a state with two may lie lower than any here, which would deepen its level or add one."]}, "run_times": {"this_property": ["Our DFT code, r²SCAN DFPT permittivity and Born charges with their ground state (10 atoms, 288 k-points, 1,944-point k-mesh for the density and further k-points of its own for the field's response): 7.4 min on 4 vCPUs (AMD EPYC 9R45).", "Our DFT code, RPA@r²SCAN dielectric matrix at one q-point with its ground state (10 atoms, 9 k-points, 1,130 empty bands, 150 eV screening cutoff): 55 s on 16 vCPUs (Intel Xeon).", "Our DFT code, DD-RSH-CAM single point (10 atoms, 144 k-points): 23 min on 16 vCPUs (AMD EPYC).", "Our DFT code, r²SCAN single point (10 atoms, 81 k-points): 4 s on 4 vCPUs (Intel Xeon 6975P-C).", "Our DFT code, HSE06 single point (10 atoms, 144 k-points): 15 min on 16 vCPUs (AMD EPYC).", "Our DFT code, r²SCAN single point with band energies (10 atoms, 243 k-points, bands at 4 k-points): 8 s on 4 vCPUs (AMD EPYC 9R45).", "Our DFT code, r²SCAN DFPT Γ-point phonons, permittivity and Born charges with their ground state (10 atoms, 288 k-points, 1,944-point k-mesh for the density and further k-points of its own for the field's response): 9.3 min on 4 vCPUs (Intel Xeon 6975P-C).", "pydefect, finite-size charge corrections, 16 runs: 2 to 5 s each on 4 vCPUs (AMD EPYC), summing to 42 s.", "Its runs, timed or not, include those on the perfect crystal, and the semilocal search for the defect's structures."]}}